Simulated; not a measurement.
{"material": "amorphous Ho₀.₈Ta₀.₂O₁.₇ on Si", "family": "amorphous insulators on silicon, germanium and other cubic channels", "design": {"channel": "Si", "host": "Ho", "guest": "Ta", "share": 0.2, "nitrogen": 0}, "what": "one cell of amorphous Ho₀.₈Ta₀.₂O₁.₇", "formula": "Ho29Ta7O61", "method": "Quenched from the melt with the learned potential PET-MAD, which also gave the vibrations, and relaxed with its cell in r²SCAN (our DFT code). The gap with vibrations is from one snapshot, so its difference from the gap at rest is noisy. A gap is at Γ. It passes over one filled level for every 20 anions, and up to as many empty ones that are spread over fewer than ten atoms. The optical permittivity is from r²SCAN in VASP.", "check_against_measurements": {"summary": "This method failed its check, against internal photoemission from one group on 12 channels and photoemission from seven groups on silicon. Between channels, a change in the insulator's conduction edge over the channel's valence edge was 0.68 eV off (root mean square), where 0.5 was allowed and predicting no change gives 0.70. A change of insulator was 0.69 eV off for electrons, against 0.64, and 0.87 for holes, against 0.92. Without silica, both were about twice as far off as predicting no change. Against internal photoemission, the conduction edges of insulators other than silica lay 0.5 eV too low on silicon, on average, and 0.5 eV too high on germanium. Barriers for holes were 0.7 eV too high on average, and Al₂O₃'s and HfO₂'s on silicon 0.9 to 2.3 eV too high. Nine of the alloy channels weren't compared, SiGe among them. The channel's gap, which the barrier for electrons subtracts, is unchecked, as are the density, the permittivity and the bonds.", "properties": {}}, "known_limit": "Where our DFT code holds a lanthanide's 4f shell in the core, it uses pslibrary's PAW files with an added f projector. That projector was set by agreement with VASP, so a repeat in VASP isn't wholly independent.", "caveats": ["The learned potential treated Ho as Y. DFT has Ho with its 4f shell in the core, so the edges leave out any 4f levels.", "By our own rule, a cell is partly crystallised if its cations' strongest Bragg peak is over half a perfect crystal's. Glassy ones have 0.15 to 0.4 of it, and some lie between.", "The hybrid's gaps of these glasses can miss those of real films by about 2 eV either way. Silica's is 9.9 eV against a measured 8.9 (Afanas'ev and Stesmans, 2000)."], "quench_ps": 14.1, "partly_crystallised": false, "density_g_cm3": 8.67, "optical_permittivity_zz": 4.044, "gap_ev": {"r2scan": 4.254, "hse06": 5.276, "dielectric_dependent_pbe0": 5.997, "dielectric_dependent_pbe0_with_vibrations": 5.821}, "cations": {"Ho": {"anions_around": 6.621, "median_bond_angstrom": 2.289}, "Ta": {"anions_around": 5.714, "median_bond_angstrom": 1.979}}, "largest_force_left_ev_angstrom": 0.045, "structure_from_learned_potential": {"lattice_angstrom": [[11.153, 0.0, 0.0], [0.0, 11.153, 0.0], [0.0, 0.0, 11.153]], "sites_fractional": [["O", 0.5285, 0.139, 0.6071], ["Ho", 0.4575, 0.766, 0.9205], ["Ho", 0.1547, 0.3941, 0.5796], ["Ho", 0.3167, 0.243, 0.2831], ["O", 0.7123, 0.3111, 0.6317], ["O", 0.0231, 0.302, 0.0843], ["O", 0.7855, 0.7601, 0.909], ["Ho", 0.8576, 0.885, 0.4545], ["O", 0.8887, 0.9652, 0.0615], ["Ho", 0.0605, 0.384, 0.2486], ["O", 0.093, 0.5818, 0.2689], ["Ta", 0.0367, 0.115, 0.475], ["Ho", 0.6548, 0.473, 0.7474], ["O", 0.7701, 0.4197, 0.0254], ["O", 0.081, 0.7157, 0.8211], ["O", 0.2958, 0.0725, 0.7826], ["O", 0.6725, 0.4636, 0.414], ["Ho", 0.8438, 0.3513, 0.4853], ["O", 0.6913, 0.2318, 0.3915], ["O", 0.3463, 0.9136, 0.986], ["O", 0.4325, 0.1511, 0.4038], ["Ho", 0.8823, 0.0833, 0.218], ["O", 0.7835, 0.5456, 0.5982], ["Ho", 0.228, 0.5806, 0.8137], ["O", 0.8255, 0.2269, 0.8736], ["Ho", 0.951, 0.6188, 0.6921], ["Ho", 0.9834, 0.8088, 0.9686], ["O", 0.1287, 0.8434, 0.094], ["O", 0.019, 0.5321, 0.5095], ["Ta", 0.6828, 0.2668, 0.9906], ["O", 0.1151, 0.0409, 0.6223], ["O", 0.7013, 0.6211, 0.1509], ["O", 0.7835, 0.9938, 0.7791], ["O", 0.5939, 0.3161, 0.8467], ["Ho", 0.961, 0.3677, 0.9189], ["Ho", 0.72, 0.9424, 0.9695], ["O", 0.0047, 0.2629, 0.5839], ["O", 0.8495, 0.7873, 0.6456], ["O", 0.5014, 0.6592, 0.4147], ["Ho", 0.5428, 0.3162, 0.5048], ["O", 0.553, 0.3323, 0.0877], ["O", 0.005, 0.9916, 0.3589], ["O", 0.6098, 0.1066, 0.96], ["Ho", 0.6763, 0.3684, 0.2429], ["Ho", 0.188, 0.02, 0.0134], ["Ho", 0.353, 0.5236, 0.343], ["Ho", 0.8791, 0.6259, 0.2549], ["O", 0.9702, 0.227, 0.354], ["O", 0.4723, 0.3765, 0.3258], ["Ho", 0.3331, 0.1024, 0.588], ["O", 0.0634, 0.9626, 0.8604], ["O", 0.9743, 0.7477, 0.3772], ["O", 0.3062, 0.6311, 0.9792], ["O", 0.3295, 0.181, 0.9896], ["O", 0.7473, 0.204, 0.1396], ["Ho", 0.568, 0.7526, 0.2417], ["Ho", 0.459, 0.0267, 0.088], ["Ta", 0.11, 0.6672, 0.4419], ["O", 0.7529, 0.9724, 0.3103], ["O", 0.0734, 0.4688, 0.7582], ["O", 0.3362, 0.7379, 0.7553], ["O", 0.2744, 0.4237, 0.1729], ["O", 0.297, 0.2843, 0.6666], ["Ho", 0.9657, 0.0964, 0.7498], ["Ta", 0.7589, 0.6033, 0.9855], ["Ho", 0.4075, 0.463, 0.041], ["O", 0.9225, 0.6323, 0.0592], ["O", 0.2051, 0.1177, 0.4235], ["O", 0.8692, 0.4393, 0.2939], ["O", 0.6036, 0.7141, 0.6403], ["O", 0.1028, 0.2228, 0.8526], ["O", 0.1004, 0.7604, 0.5811], ["O", 0.2107, 0.3666, 0.3932], ["O", 0.7321, 0.713, 0.3871], ["O", 0.3127, 0.4044, 0.8767], ["O", 0.8938, 0.0551, 0.5594], ["Ho", 0.6581, 0.1561, 0.7411], ["Ho", 0.2191, 0.685, 0.1491], ["Ho", 0.6007, 0.0503, 0.41], ["Ta", 0.653, 0.606, 0.499], ["O", 0.5938, 0.5906, 0.9198], ["O", 0.8327, 0.53, 0.8388], ["O", 0.4784, 0.9296, 0.2876], ["O", 0.261, 0.5786, 0.5266], ["O", 0.2839, 0.063, 0.1887], ["O", 0.2435, 0.7458, 0.3484], ["Ho", 0.2873, 0.9439, 0.3474], ["Ho", 0.1834, 0.8799, 0.7225], ["O", 0.6712, 0.9351, 0.5573], ["Ho", 0.4009, 0.7244, 0.5732], ["O", 0.3341, 0.9059, 0.5452], ["Ta", 0.7021, 0.853, 0.6967], ["Ta", 0.2701, 0.2363, 0.8389], ["O", 0.5733, 0.8569, 0.0683], ["O", 0.5807, 0.8806, 0.8154], ["O", 0.4193, 0.6339, 0.184], ["O", 0.5295, 0.4992, 0.597]]}, "structure_after_r2scan": {"lattice_angstrom": [[10.914, -0.296, 0.168], [-0.296, 11.045, 0.231], [0.168, 0.231, 11.179]], "sites_fractional": [["O", 0.5314, 0.1372, 0.6085], ["Ho", 0.4581, 0.7613, 0.9298], ["Ho", 0.157, 0.3948, 0.5826], ["Ho", 0.3237, 0.2442, 0.2838], ["O", 0.7131, 0.3197, 0.6366], ["O", 0.0041, 0.2782, 0.0963], ["O", 0.7813, 0.7609, 0.9264], ["Ho", 0.8581, 0.8851, 0.4379], ["O", 0.8939, 0.9784, 0.0509], ["Ho", 0.0685, 0.385, 0.244], ["O", 0.1089, 0.5853, 0.2678], ["Ta", 0.0375, 0.1165, 0.4675], ["Ho", 0.6479, 0.4761, 0.7492], ["O", 0.7681, 0.4111, 0.0359], ["O", 0.0749, 0.7157, 0.8237], ["O", 0.2952, 0.0709, 0.7839], ["O", 0.6828, 0.4682, 0.4139], ["Ho", 0.8507, 0.3579, 0.4832], ["O", 0.6982, 0.241, 0.3957], ["O", 0.3386, 0.8937, 0.0101], ["O", 0.4384, 0.1443, 0.4015], ["Ho", 0.8921, 0.1023, 0.199], ["O", 0.7801, 0.5588, 0.6011], ["Ho", 0.2188, 0.5832, 0.8233], ["O", 0.8147, 0.2292, 0.8829], ["Ho", 0.9504, 0.6191, 0.691], ["Ho", 0.9788, 0.8093, 0.9674], ["O", 0.1088, 0.8462, 0.1003], ["O", 0.0142, 0.5223, 0.5078], ["Ta", 0.6671, 0.2622, 0.9985], ["O", 0.1177, 0.0376, 0.6187], ["O", 0.6993, 0.6054, 0.1597], ["O", 0.7809, 0.005, 0.7699], ["O", 0.582, 0.3149, 0.8533], ["Ho", 0.9551, 0.3596, 0.9254], ["Ho", 0.7245, 0.949, 0.9622], ["O", 0.0047, 0.2556, 0.5866], ["O", 0.8492, 0.7919, 0.6521], ["O", 0.5, 0.6606, 0.4139], ["Ho", 0.547, 0.3158, 0.5068], ["O", 0.5373, 0.3246, 0.0974], ["O", 0.0076, 0.0033, 0.3445], ["O", 0.6001, 0.0997, 0.9562], ["Ho", 0.6779, 0.3757, 0.2413], ["Ho", 0.1872, 0.0172, 0.0138], ["Ho", 0.3521, 0.5244, 0.3377], ["Ho", 0.8859, 0.6284, 0.2517], ["O", 0.9711, 0.2359, 0.3568], ["O", 0.4761, 0.3833, 0.3308], ["Ho", 0.333, 0.1036, 0.588], ["O", 0.0675, 0.9607, 0.8567], ["O", 0.9815, 0.7476, 0.3772], ["O", 0.2936, 0.6256, 0.9874], ["O", 0.3308, 0.1775, 0.9825], ["O", 0.7215, 0.19, 0.1479], ["Ho", 0.5768, 0.7571, 0.2424], ["Ho", 0.461, 0.0195, 0.0948], ["Ta", 0.1138, 0.6652, 0.4395], ["O", 0.7584, 0.9765, 0.3009], ["O", 0.0668, 0.4669, 0.7585], ["O", 0.3372, 0.7361, 0.7579], ["O", 0.2735, 0.4091, 0.1718], ["O", 0.3047, 0.2866, 0.6605], ["Ho", 0.9737, 0.0944, 0.7419], ["Ta", 0.7556, 0.5967, 0.9914], ["Ho", 0.4066, 0.4629, 0.0359], ["O", 0.9238, 0.6238, 0.0577], ["O", 0.2119, 0.1199, 0.4229], ["O", 0.877, 0.4415, 0.2875], ["O", 0.598, 0.7139, 0.6382], ["O", 0.1019, 0.2229, 0.8538], ["O", 0.1053, 0.7489, 0.5833], ["O", 0.2101, 0.3655, 0.3947], ["O", 0.7367, 0.7172, 0.3773], ["O", 0.3132, 0.4091, 0.8722], ["O", 0.8982, 0.0406, 0.5533], ["Ho", 0.6521, 0.1616, 0.748], ["Ho", 0.2312, 0.7129, 0.1477], ["Ho", 0.6117, 0.0563, 0.4018], ["Ta", 0.6513, 0.606, 0.4976], ["O", 0.5836, 0.5817, 0.93], ["O", 0.8253, 0.53, 0.8421], ["O", 0.485, 0.9319, 0.2833], ["O", 0.262, 0.5765, 0.5206], ["O", 0.2865, 0.0644, 0.1893], ["O", 0.2523, 0.7569, 0.3485], ["Ho", 0.2983, 0.9534, 0.3552], ["Ho", 0.183, 0.8763, 0.7205], ["O", 0.6698, 0.9314, 0.5416], ["Ho", 0.3983, 0.726, 0.572], ["O", 0.3348, 0.9072, 0.5514], ["Ta", 0.6998, 0.8583, 0.6872], ["Ta", 0.2738, 0.2379, 0.8351], ["O", 0.5752, 0.8571, 0.0672], ["O", 0.5827, 0.8753, 0.8158], ["O", 0.4244, 0.6397, 0.1779], ["O", 0.5282, 0.4935, 0.5955]]}, "run_times": ["r²SCAN and HSE06 on the channel's crystal in our DFT code (8 atoms): 26 s on 16 vCPUs (Intel Xeon).", "melt, quench and vibrations of the glass with PET-MAD, 6 runs (97 atoms): 1,754 to 2,064 s each on 4 vCPUs (AMD EPYC).", "r²SCAN relaxation of the glass in our DFT code, 6 runs (97 atoms): 87 to 272 s each on 16 vCPUs (AMD EPYC).", "levels of the glass in our DFT code, once with HSE06 and twice with dielectric-dependent PBE0, 6 runs (97 atoms): 202 to 281 s each on 16 vCPUs (AMD EPYC).", "melt and quench of the insulator on the channel with PET-MAD, 10 runs (212 atoms): 941 to 1,271 s each on 16 vCPUs (AMD EPYC).", "r²SCAN relaxation of the stack in our DFT code, 10 runs (212 atoms): 132 to 377 s each on 16 vCPUs (AMD EPYC, Intel Xeon)."]}